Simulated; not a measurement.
{"series": "WI3*, on the clean faces of conductors", "what_changes": "the face", "about": "These values are gathered from the members' own records, and the series may have further members that aren't given here. A pair of members is compared in the methods that have both. The methods disagree on it if two put it in opposite orders, each by more than any stated margin, and it's otherwise too close to tell if one is within that margin. Signs are counted likewise. A percentage is null where the mean size is within the margin. Agreement between methods doesn't show that they're right.", "quantities": [{"quantity": "the energy of WI3(g) → WI3*, in eV", "methods_and_checks": ["Plane-wave PAW DFT. rev-vdW-DF2 made the structures and vibrations, from starts that learned potentials proposed, and r²SCAN+rVV10, optB88-vdW and RPBE are single points on those structures. optB88-vdW is close kin to rev-vdW-DF2, so their agreement shows little, and RPBE has no dispersion, so it binds large fragments too weakly. A star marks what is adsorbed. Each fragment is alone in its cell on a clean face, where a film that grows is crowded and rough. Energies are electronic, with no zero-point energy unless they say so. Against 9 binding energies of H, O and small molecules on Ru, Rh and Ir, derived from measurements, the mean absolute error was 0.33 eV (29% of the mean size) in rev-vdW-DF2, 0.49 (43%) in r²SCAN+rVV10, 0.33 (29%) in optB88-vdW and 0.29 (25%) in RPBE. In rev-vdW-DF2, all of them were too strong. RPBE's error is mostly that of NH₃ and two alkanes, which it binds too weakly or not at all. In rev-vdW-DF2, 7 differences between them of over 0.2 eV (0.61 on average) were 25% off, and 100% had the right sign. So rev-vdW-DF2 missed our pass mark (0.2 eV and 25%, with differences under 50% off and 85% right in sign). Trends between faces are barely tested. No measured case had a halogen, a precursor or a large ligand, or was on Mo or a compound. In all 26 whole reactions that were checked against tabulated enthalpies (of metal halides, carbonyls and RuO₄), all four methods put the way from the gaseous precursor to the film too far uphill, by a mean 1.6 to 1.9 eV a molecule (47% to 57% of the mean size). Their spread doesn't show this error, and how it's shared among the steps is unknown."], "members": [{"member": "W(110)", "note": "It is 0.40 eV higher in rev-vdW-DF2 in the lowest pose found with no bond past the usual limit. In DFT 2 of its 4 starts didn't stay whole, and the lowest of those became WI2* + I*, so this minimum may be a high and short-lived one, whose energy is no guide to how strongly the face binds it.", "rev-vdW-DF2": -7.43, "r²SCAN+rVV10": -7.72, "optB88-vdW": -7.21, "RPBE": -5.57}, {"member": "tetragonal WSi₂(112)", "rev-vdW-DF2": -6.09, "r²SCAN+rVV10": -6.11, "optB88-vdW": -5.88, "RPBE": -4.44}], "agreement": {"margin": 0.05, "all methods but RPBE": {"on_each_member's_sign": {"agree": 2, "disagree": 0}, "on_each_pair's_order": {"agree": 1, "disagree": 0}}, "all methods": {"on_each_member's_sign": {"agree": 2, "disagree": 0}, "on_each_pair's_order": {"agree": 1, "disagree": 0}}, "r²SCAN+rVV10 against rev-vdW-DF2": {"on_each_member's_sign": {"agree": 2, "disagree": 0}, "on_each_pair's_order": {"agree": 1, "disagree": 0}, "mean_difference": -0.155, "mean_absolute_difference_as_percent_of_the_mean_size": 2.3, "mean_absolute_difference_in_changes_between_members_as_percent_of_their_mean_size": 20.1}, "optB88-vdW against rev-vdW-DF2": {"on_each_member's_sign": {"agree": 2, "disagree": 0}, "on_each_pair's_order": {"agree": 1, "disagree": 0}, "mean_difference": 0.215, "mean_absolute_difference_as_percent_of_the_mean_size": 3.2, "mean_absolute_difference_in_changes_between_members_as_percent_of_their_mean_size": 0.7}, "RPBE against rev-vdW-DF2": {"on_each_member's_sign": {"agree": 2, "disagree": 0}, "on_each_pair's_order": {"agree": 1, "disagree": 0}, "mean_difference": 1.75, "mean_absolute_difference_as_percent_of_the_mean_size": 26.0, "mean_absolute_difference_in_changes_between_members_as_percent_of_their_mean_size": 15.7}}}]}